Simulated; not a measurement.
{"property": "binding of a point defect to a dislocation", "host": "Ge", "host_structure": "diamond-cubic", "dislocation": "Lomer edge dislocation", "burgers_vector": "1/2⟨110⟩, 4.02 Å long", "line": "⟨110⟩", "glide_plane": "{001}", "form": "5/7 ring (rings as seen along the line)", "defect": "interstitial Fe", "series": ["Interstitials at the Lomer edge dislocation in Ge, by defect", "Interstitial Fe at the dislocations of Ge, by dislocation", "Interstitial Fe at the Lomer edge dislocation in diamond-cubic elements, by host"], "definition": "The defect's energy in the perfect crystal less that at its best place found at the core, each over the same cell without it, so that a positive value means attraction. The defect is defined by the atoms added and removed, and may take any shape. The main value has the Fermi level 12% of the way up each method's own gap, which is about as near to the middle as the clean cores stay neutral in HSE06, and on each side the charge that HSE06 makes stable there, among those found. The cores' own bands keep their filling.", "cell": "A periodic cell of 560 atoms, 16.1 Å long along the line, has two straight dislocations of opposite sign. Each lies 20 Å from the nearest other, and the cell was strained to cancel its mean stress, except along the line. One dislocation takes the defect.", "method": "Plane-wave PAW DFT in our DFT code, at 0 K, with no vibrations or spin–orbit coupling. Every run has a cutoff of 330 eV (the middle of its fade, and below the program's default for many elements), with our DFT code's larger frozen core for Ge, and Gaussian smearing of 0.01 eV. r²SCAN relaxed the structures, at its own lattice. The values in HSE06 and a dielectric-dependent r²SCAN hybrid (5.6% exact exchange, which is 1/ε∞ in r²SCAN) are single points on those. Each supercell's energy follows our DFT code's search for lower electronic states, magnetic ones included. The reference is a perfect supercell of 576 atoms with the same length along the line. Forces are under 0.02 eV/Å, at the k-point (¼, ¼, ¼). Charged cells have Kumagai and Oba's correction, with r²SCAN's static permittivity (a mean of 17.7), and the two cells are aligned by the potential at the atoms farthest from the cores. A charge counts only where our own test finds its carriers bound to the defect, and not spread through the cell or along a core. A carrier that only a hybrid's own relaxation would trap is missed.", "search": "At the core the learned potential PET-OMat made 96 relaxations, from unlike hollows and other places and from random leaps. At each charge of the main search another learned potential relaxed 76 starts. In 144 more in all, the interstitial had changed places with a near atom. DFT relaxed 17 structures: the lowest of those, and at other charges its own lowest. The perfect crystal was searched likewise, with 7 in DFT.", "known_errors": "This kind of calculation missed its small check against measurements. In Si, r²SCAN binds neutral O 44% and neutral B 90% more strongly than measured, and neutral Au 53% more weakly, though measurements average over sites. A weaker check of sites, mostly against images of nitride alloys, passed with 9 of 10: in eight cases in GaN, AlN and diamond (four from one experiment) r²SCAN puts the solute on the observed side of the core, as its size alone would, and in GaN it picks the dislocation that gathers more Al, but not the one that gathers more Mg. Binding energies in other hosts, and the charge levels, are unchecked. In 15 repeats, a cell with 1.8 times the atoms changed r²SCAN's binding by 0.025 eV (3%) on average, and by up to 0.08 eV (20%) for a charged dopant in GaAs. In 5, a longer line changed it by 0.016 eV (1%) on average. In 29 random cases, two searches from different seeds, one twice as wide and neither with exchanges of atoms, gave main values within 0.05 eV in 25. For a vacancy and an interstitial in SiC they differed by 0.6 and 0.7 eV (19 and 66%). In 6 cases the energy at some charge differed by over 0.1 eV, so the other charges and the levels are less sure. On 67 bindings in 14 semiconductors, r²SCAN in VASP differed by 0.024 eV (2%) on average, and at most by 0.18 eV (43%), for Cu in InP. That leaves out five in which VASP ended in another spin state, and those in which it gave no value. In 58 tests of r²SCAN, PBEsol and RPBE on small cells, these settings gave forces within 0.5% of those at 600 eV with the default cores.", "doubts": ["Some of these results are doubtful; see the notes after them."], "charge": {"at_the_core": 1, "in_the_perfect_crystal": 1}, "binding_energy_eV": {"r²SCAN": 0.52, "HSE06": 0.39, "dielectric-dependent r²SCAN hybrid": 0.52}, "by_charge": {"+2": {"r²SCAN at the core": "leaves holes in a band", "r²SCAN in the perfect crystal": "leaves holes in a band"}, "+1": {"r²SCAN at the core": "6 Ge at 2.49–2.83 Å, 3.0 μB", "r²SCAN in the perfect crystal": "10 Ge at 2.51–2.95 Å, 3.0 μB"}, "0": {"r²SCAN at the core": "5 Ge at 2.40–2.61 Å, 2.0 μB", "r²SCAN in the perfect crystal": "10 Ge at 2.48–2.87 Å, 2.0 μB", "binding_eV": {"r²SCAN": 0.88, "HSE06": 1.03}}, "−2": {"r²SCAN at the core": "5 Ge at 2.41–2.62 Å, 2.0 μB, but not stable while the clean core is neutral, so the core itself may hold these carriers", "r²SCAN in the perfect crystal": "leaves electrons in a band"}}, "charge_levels": {"about": "Transitions between the charges that count, in eV above the perfect crystal's valence edge, so with no shallow, hydrogen-like ones. HSE06 has only the charges that r²SCAN makes stable, or nearly so, in or near its gap, at the core or in the crystal. The core's are given only within the window in which the clean core stays neutral, as judged by the clean array's bands and by opening a bond to trap two carriers.", "HSE06": {"crystal's_gap": 0.77, "in_the_perfect_crystal": "none found", "window": [0.05, 0.14], "at_the_core": "none found", "binding_eV_with_the_Fermi_level_at_the_window's_ends": [0.39, 0.39]}}, "by_place": {"about": "r²SCAN's binding at each unlike place that it relaxed, with the charge 0 there and in the perfect crystal. It leaves out 3 where the defect didn't hold that charge or the other dislocation changed, which may be lower. ", "columns": ["x from the core's middle (Å)", "y", "the clean site's volume (% over the crystal's)", "nearest atoms", "binding (eV)"], "rows": [[0.9, -2.3, 13.9, "5 Ge at 2.40–2.61 Å", 0.88], [4.6, -0.3, 5.3, "7 Ge at 2.48–2.98 Å"], [2.0, -4.0, 11.5, "9 Ge at 2.47–3.02 Å, with 4 μB, for 2 in the crystal", 0.44]]}, "structures_in_r²SCAN": {"about": "Of the main states. Atoms are given in Å from the guest, with z along the line, and at the core y normal to {001}. The crystal's nearest neighbours are 2.46 Å apart. An interstitial's clean site is the six nearest atoms of the clean cell. A Löwdin charge depends on its basis, and suits only a comparison of the two places.", "clean_core": {"period_ang": 4.02, "in_8.03_ang_of_line": {"rings_of_3_4_5_or_7_atoms": {"5": 4, "7": 4}, "atoms_without_their_four_usual_neighbours": {}}, "shortest_and_longest_bonds_ang": {"Ge–Ge": [2.37, 2.69]}, "least_and_greatest_bond_angle_deg": [97, 129]}, "at_the_core": {"ang_from_the_core's_middle": 2.5, "side": "away from the extra half-plane (stretched)", "clean_site's_Voronoi_volume_percent_over_the_crystal's": 13.9, "electron's_potential_energy_at_the_clean_site_over_the_far_atoms'_eV": -0.19, "nearest_atoms": "6 Ge at 2.49–2.83 Å", "host_atoms_that_moved_over_0.3_bonds": 0, "Lowdin_charge_e": 0.86, "moment_added_to_the_cell_muB": 3.0, "guest's_Hirshfeld_moment_muB": 2.84, "charge_correction_eV": 0.04, "atoms": ["Fe 0.00 0.00 0.00", "Ge -1.33 -0.68 1.99", "Ge -1.33 -0.68 -2.00", "Ge 1.45 0.68 1.97", "Ge 1.45 0.67 -1.98", "Ge -1.16 -2.32 0.00", "Ge 1.84 2.15 -0.01", "Ge 0.96 -3.75 0.00", "Ge 0.16 3.90 0.00", "Ge 3.13 -2.38 -0.01", "Ge 3.34 -0.91 1.99", "Ge 3.34 -0.91 -2.00", "Ge -3.61 0.62 -2.00", "Ge -3.61 0.62 2.01"]}, "in_the_perfect_crystal": {"nearest_atoms": "10 Ge at 2.51–2.95 Å", "host_atoms_that_moved_over_0.3_bonds": 0, "Lowdin_charge_e": 0.82, "moment_added_to_the_cell_muB": 3.0, "guest's_Hirshfeld_moment_muB": 2.67, "charge_correction_eV": 0.04, "atoms": ["Fe 0.00 0.00 0.00", "Ge 1.27 -0.78 -2.02", "Ge 0.09 2.52 0.02", "Ge 1.26 -0.79 2.04", "Ge -2.41 -0.84 0.02", "Ge -1.12 -1.61 -1.97", "Ge -2.28 1.65 0.02", "Ge -1.13 -1.61 2.01", "Ge 1.26 1.70 -2.03", "Ge 2.44 -1.64 0.01", "Ge 1.25 1.70 2.06"]}}, "notes_on_the_results": {"doubts": ["In r²SCAN the clean cell would itself take up charge at that Fermi level, so the neutral line isn't the true reference there.", "Our DFT code warned of gap_may_close in HSE06 and the dielectric-dependent r²SCAN hybrid.", "So whatever happens over about 5 Å from a core may owe more to the cell than to a lone dislocation."]}, "run_times": ["r²SCAN relaxation of the host alone in the dipole's cell, with a search for lower electronic states, in our DFT code (560 atoms): 370 s on 32 vCPUs (AMD EPYC).", "a search of a defect's sites and shapes, with the learned potential PET-OMat, 2 runs (560 to 576 atoms): 171 to 219 s each on 16 vCPUs (Intel Xeon).", "r²SCAN relaxation of the defect in the dipole's cell, with a search for lower electronic states, in our DFT code, 17 runs (561 atoms): 53 to 202 s each on one H100.", "relaxations with a learned potential, and not DFT, 13 runs (561 to 577 atoms): 6 to 26 s each on one shared H100.", "r²SCAN relaxation of the host after the guest has left, in the dipole's cell, with a search for lower electronic states, in our DFT code, 2 runs (560 atoms): 29 to 49 s each on one H100.", "HSE06 single point of the defect in the dipole's cell, with a search for lower electronic states, in our DFT code, 4 runs (561 atoms): 105 to 339 s each on one H100.", "HSE06 single point of the host alone in the dipole's cell, with a search for lower electronic states, in our DFT code (560 atoms): 45 s on one H200.", "r²SCAN relaxation of carriers that the clean core traps, in the dipole's cell, with a search for lower electronic states, in our DFT code, 2 runs (560 atoms): 383 to 656 s each on 32 vCPUs (AMD EPYC).", "dielectric-dependent r²SCAN hybrid single point of the defect in the dipole's cell, with a search for lower electronic states, in our DFT code (561 atoms): 223 s on one H100.", "dielectric-dependent r²SCAN hybrid single point of the host alone in the dipole's cell, with a search for lower electronic states, in our DFT code (560 atoms): 55 s on one H200.", "r²SCAN relaxation of the host alone in the perfect supercell, with a search for lower electronic states, in our DFT code (576 atoms): 359 s on 32 vCPUs (AMD EPYC).", "r²SCAN relaxation of the defect in the perfect supercell, with a search for lower electronic states, in our DFT code, 7 runs (577 atoms): 52 to 165 s each on one H100.", "HSE06 single point of the defect in the perfect supercell, with a search for lower electronic states, in our DFT code, 2 runs (577 atoms): 89 to 172 s each on one H100.", "HSE06 single point of the host alone in the perfect supercell, with a search for lower electronic states, in our DFT code (576 atoms): 46 s on one H200.", "dielectric-dependent r²SCAN hybrid single point of the defect in the perfect supercell, with a search for lower electronic states, in our DFT code (577 atoms): 167 s on one H100.", "dielectric-dependent r²SCAN hybrid single point of the host alone in the perfect supercell, with a search for lower electronic states, in our DFT code (576 atoms): 62 s on one H200."]}